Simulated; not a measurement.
{"formula": "EuHg2In", "space_group": "Fm-3m", "property": "orbital make-up of the electronic states", "method": {"name": "r²SCAN, with Löwdin's projections of the states", "program": "our DFT code", "known_error": "In our tests on 61 crystals, our DFT code and VASP agreed within 0.05 eV on a centre and 1 point on a share nine times in ten, but another choice of orbitals often changes a share by 10 to 60% of itself, and typically moves a centre by 0.1 eV, or by 0.3 for an early metal's d and 0.7 for a metal's p."}, "notes": ["Our DFT code projects the states on free atoms' orbitals, made orthogonal by Löwdin's method, and our own script averages over energy, so counts and shares are approximate.", "A shell's centre is the mean energy of the middle 80% of its filled states, over all its element's atoms, and its marks are the means around their 10% and 90% points. Its count includes its share of the bonds, so a formally empty shell has one too.", "Energies are from the Fermi level, and states are counted down to −12 eV, or −17 for Eu 5d, Hg 5d, In 5s and In 5p. A shell may have gaps between its marks, so its centre is a mean and needn't be a level. Weight in a distant band can pull a mark far out, and the centre too.", "Densities of states are of both spins, and are converged to about 5%, except beside narrow peaks and in dips. Those at the Fermi level are averaged over about 0.1 eV, so beside a steep edge they take in its tail.", "The rest of the states lies in shells that aren't named, such as most elements' outer s, or in no orbital, as between the atoms. Most metals' empty p shells aren't projected on, so their neighbours' counts and shares take in part of that weight.", "The d shell of Eu is wide enough to take in part of the neighbours' states, so its weight in the filled states and at the Fermi level can be too high.", "These states are calculated without spin–orbit coupling, which would split Eu 4f, Hg 5d and In 5p.", "The remaining notes are on the crystal's structure and ground state.", "r²SCAN puts Eu's filled 4f levels too high, which narrows the gap of a compound of divalent Eu or closes it, and its volume can be 5% too small.", "r²SCAN can choose the wrong magnetic order in a metal."], "structure": {"cell": {"a": 7.392}, "sites": [["Eu", "4a", 0, 0, 0], ["Hg", "8c", 0.25, 0.25, 0.25], ["In", "4b", 0.5, 0.5, 0.5]], "relaxed_in": "r²SCAN", "starting_structure": "a calculated one from the Materials Project"}, "values": {"filled_shells": {"Eu 5d": {"electrons_per_atom": 2.2, "centre_eV": -3.12, "lower_mark_eV": -7.6, "upper_mark_eV": -0.4}, "Eu 4f": {"electrons_per_atom": 6.9, "centre_eV": -0.51, "lower_mark_eV": -0.7, "upper_mark_eV": -0.4}, "Hg 5d": {"electrons_per_atom": 9.9, "centre_eV": -7.73, "lower_mark_eV": -8.1, "upper_mark_eV": -7.4}, "In 5s": {"electrons_per_atom": 1.4, "centre_eV": -5.31, "lower_mark_eV": -8.4, "upper_mark_eV": -2.1}, "In 5p": {"electrons_per_atom": 2.6, "centre_eV": -2.5, "lower_mark_eV": -6.9, "upper_mark_eV": -0.5}}, "states_at_the_fermi_level_per_eV_per_atom": 0.47, "mean_states_per_eV_per_atom_in_ranges_from_the_fermi_level": {"−1.5 to 0 eV": 1.57, "−0.3 to 0 eV": 0.52, "0 to 0.3 eV": 0.46, "0 to 1.5 eV": 0.39}, "shares_at_the_fermi_level_percent": {"Eu 5d": 25, "In 5p": 23, "Eu 4f": 22, "In 5s": 6, "Hg 5d": 1, "the rest": 23}, "states_at_the_fermi_level_per_eV_per_atom_of_its_element": {"Eu 5d": 0.46, "Eu 4f": 0.41, "Hg 5d": 0.014, "In 5s": 0.11, "In 5p": 0.44}}, "ground_state": {"method": "r²SCAN", "program": "our DFT code", "energy_above_hull_meV_per_atom": 0, "magnetic_order": "antiferromagnetic"}, "notes_on_the_results": {"notes": ["Within 1.5 eV of the Fermi level the density of states, per eV and atom and averaged over about 0.1 eV, is highest (7.22) at −0.50 eV. It stays above half of that from −0.62 to −0.38 eV. Within 1.5 eV of the Fermi level it is lowest (0.22) at +0.65 eV."]}, "run_times": {"this_property": ["Our DFT code, r²SCAN single point with density of states (8 atoms, 8×8×8 k-mesh, 15×15×15 k-mesh for the density of states, spin-polarised): 43 s on 16 vCPUs (Intel Xeon)."]}}